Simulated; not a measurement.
{"material": "amorphous Hf₂La₂O₇ on 4H-SiC", "family": "amorphous insulators on GaN and silicon carbide", "design": {"channel": "4H-SiC", "host": "Hf", "guest": "La", "share": 0.5, "nitrogen": 0}, "what": "one periodic stack of partly crystallised Hf₂La₂O₇ and 4H-SiC(0001), with two interfaces", "formula": "Hf16La16C120H24O68Si120", "method": "Quenched from the melt with the learned potential PET-MAD, and partly relaxed in r²SCAN with the channel's inner planes held. The barriers use this stack's line-up, HSE06 edges for the channel, and dielectric-dependent PBE0 edges for the vibrating glass. The channel is two mirrored halves, whose backs are capped with hydrogen and face each other across a gap.", "check_against_measurements": {"summary": "Barriers for holes were compared with 18 photoemission values from three groups, mostly of simple oxides on GaN. A change of insulator within one group's values was 0.63 eV off, against 1.03 eV for predicting no change, but among the metal oxides alone it was hardly better than predicting no change. Barriers for electrons failed the same check (1.6 eV off, no better than no change), and oxynitrides, the interface's own dipole and the other properties are unchecked.", "properties": {"barrier for holes": {"bar": "missed, with an error in a change of 0.63 eV, where 0.5 was allowed and predicting no change gives 1.03", "least_change_taken_as_resolved": "0.65 eV"}}, "failed": {"barrier for electrons": "an error in a change of 1.63 eV, against a bar of 0.50 and 1.60 for predicting no change"}}, "known_limit": "Against 12 measured cases on GaN and SiC, ten of this method's conduction edges were within about 0.8 eV, as often high as low. MgO's was about 3 eV too low, and that of an oxide of Al and Ti 1.5 eV too high. So a change in the barrier for electrons between insulators was no better than predicting none.", "caveats": ["By our own rule, a cell is partly crystallised if its cations' strongest Bragg peak is over half a perfect crystal's. Glassy ones have 0.15 to 0.4 of it, and some lie between.", "The hybrid's gaps of these glasses can miss those of real films by about 2 eV either way. Silica's is 9.9 eV against a measured 8.9 (Afanas'ev and Stesmans, 2000), and MgO's barriers on GaN are 2.3 eV for holes and 0.1 for electrons, against a measured 1.2 and 2.8 (Supardan and colleagues, 2019)."], "against_photoemission": "This very pair wasn't compared. In the check's Al₂Hf₂O₇ on 4H-SiC, the insulator's conduction edge over the channel's valence edge is 0.24 eV below one group's measured value, and the barrier for holes is 1.01 eV above one group's measured value. In the check's HfO₂ on 4H-SiC, the insulator's conduction edge over the channel's valence edge is 0.23 eV above one group's measured value, and the barrier for holes is 0.57 eV above one group's measured value. This design may miss by another amount.", "quench_ps": 13.8, "partly_crystallised": true, "strongest_bragg_peak_of_the_cations": 0.559, "barriers_ev": {"electrons": 0.416, "holes": 2.21}, "r2scan_gap_at_one_k_point_ev": 2.758, "largest_force_left_ev_angstrom": 0.057, "structure_from_learned_potential": {"lattice_angstrom": [[9.228, 5.328, 0.0], [-9.228, 5.328, 0.0], [0.0, 0.0, 45.032]], "sites_fractional": [["Si", 0.9979, 0.5027, 0.6079], ["Si", 0.1635, 0.832, 0.6084], ["Si", 0.9963, 0.001, 0.6082], ["Si", 0.1642, 0.3346, 0.6087], ["Si", 0.3285, 0.6668, 0.6083], ["Si", 0.3291, 0.1641, 0.6089], ["Si", 0.497, 0.5016, 0.6093], ["Si", 0.6626, 0.8337, 0.6091], ["Si", 0.4992, 0.0006, 0.6094], ["Si", 0.6635, 0.3321, 0.6096], ["Si", 0.8248, 0.6623, 0.6067], ["Si", 0.8372, 0.1756, 0.6081], ["C", 0.1644, 0.6682, 0.5943], ["C", 0.3313, 0.9988, 0.5952], ["C", 0.1635, 0.167, 0.5948], ["C", 0.3308, 0.5003, 0.5951], ["C", 0.4974, 0.8334, 0.5948], ["C", 0.4965, 0.3334, 0.5957], ["C", 0.6618, 0.6676, 0.5942], ["C", 0.8301, 0.0018, 0.5956], ["C", 0.6658, 0.1671, 0.595], ["C", 0.8297, 0.4985, 0.5943], ["C", 0.9962, 0.8328, 0.595], ["C", 0.0018, 0.338, 0.5938], ["Si", 0.1664, 0.6671, 0.5524], ["Si", 0.3332, 0.9997, 0.5529], ["Si", 0.1662, 0.1669, 0.5527], ["Si", 0.3329, 0.4998, 0.5528], ["Si", 0.4997, 0.8334, 0.5528], ["Si", 0.4993, 0.3334, 0.5532], ["Si", 0.6653, 0.6668, 0.5524], ["Si", 0.8325, 0.0001, 0.5529], ["Si", 0.6664, 0.1667, 0.5529], ["Si", 0.8325, 0.4992, 0.5525], ["Si", 0.9996, 0.8334, 0.5526], ["Si", 0.0005, 0.3342, 0.5523], ["C", 0.1667, 0.5, 0.5388], ["C", 0.3333, 0.8333, 0.5388], ["C", 0.1667, 1.0, 0.5388], ["C", 0.3333, 0.3333, 0.5388], ["C", 0.5, 0.6667, 0.5388], ["C", 0.5, 0.1667, 0.5388], ["C", 0.6667, 0.5, 0.5388], ["C", 0.8333, 0.8333, 0.5388], ["C", 0.6667, 1.0, 0.5388], ["C", 0.8333, 0.3333, 0.5388], ["C", 0.0, 0.6667, 0.5388], ["C", 0.0, 0.1667, 0.5388], ["Si", 0.1667, 0.5, 0.4967], ["Si", 0.3333, 0.8333, 0.4967], ["Si", 0.1667, 1.0, 0.4967], ["Si", 0.3333, 0.3333, 0.4967], ["Si", 0.5, 0.6667, 0.4967], ["Si", 0.5, 0.1667, 0.4967], ["Si", 0.6667, 0.5, 0.4967], ["Si", 0.8333, 0.8333, 0.4967], ["Si", 0.6667, 1.0, 0.4967], ["Si", 0.8333, 0.3333, 0.4967], ["Si", 0.0, 0.6667, 0.4967], ["Si", 0.0, 0.1667, 0.4967], ["C", 0.1667, 0.6667, 0.4827], ["C", 0.3333, 0.0, 0.4827], ["C", 0.1667, 0.1667, 0.4827], ["C", 0.3333, 0.5, 0.4827], ["C", 0.5, 0.8333, 0.4827], ["C", 0.5, 0.3333, 0.4827], ["C", 0.6667, 0.6667, 0.4827], ["C", 0.8333, 0.0, 0.4827], ["C", 0.6667, 0.1667, 0.4827], ["C", 0.8333, 0.5, 0.4827], ["C", 0.0, 0.8333, 0.4827], ["C", 0.0, 0.3333, 0.4827], ["Si", 0.1667, 0.6667, 0.4408], ["Si", 0.3333, 0.0, 0.4408], ["Si", 0.1667, 0.1667, 0.4408], ["Si", 0.3333, 0.5, 0.4408], ["Si", 0.5, 0.8333, 0.4408], ["Si", 0.5, 0.3333, 0.4408], ["Si", 0.6667, 0.6667, 0.4408], ["Si", 0.8333, 0.0, 0.4408], ["Si", 0.6667, 0.1667, 0.4408], ["Si", 0.8333, 0.5, 0.4408], ["Si", 0.0, 0.8333, 0.4408], ["Si", 0.0, 0.3333, 0.4408], ["C", 1.0, 0.5, 0.427], ["C", 0.1667, 0.8333, 0.427], ["C", 0.0, 0.0, 0.427], ["C", 0.1667, 0.3333, 0.427], ["C", 0.3333, 0.6667, 0.427], ["C", 0.3333, 0.1667, 0.427], ["C", 0.5, 0.5, 0.427], ["C", 0.6667, 0.8333, 0.427], ["C", 0.5, 1.0, 0.427], ["C", 0.6667, 0.3333, 0.427], ["C", 0.8333, 0.6667, 0.427], ["C", 0.8333, 0.1667, 0.427], ["Si", 1.0, 0.5, 0.3849], ["Si", 0.1667, 0.8333, 0.3849], ["Si", 0.0, 0.0, 0.3849], ["Si", 0.1667, 0.3333, 0.3849], ["Si", 0.3333, 0.6667, 0.3849], ["Si", 0.3333, 0.1667, 0.3849], ["Si", 0.5, 0.5, 0.3849], ["Si", 0.6667, 0.8333, 0.3849], ["Si", 0.5, 1.0, 0.3849], ["Si", 0.6667, 0.3333, 0.3849], ["Si", 0.8333, 0.6667, 0.3849], ["Si", 0.8333, 0.1667, 0.3849], ["C", 0.1667, 0.6667, 0.3709], ["C", 0.3333, 0.0, 0.3709], ["C", 0.1667, 0.1667, 0.3709], ["C", 0.3333, 0.5, 0.3709], ["C", 0.5, 0.8333, 0.3709], ["C", 0.5, 0.3333, 0.3709], ["C", 0.6667, 0.6667, 0.3709], ["C", 0.8333, 0.0, 0.3709], ["C", 0.6667, 0.1667, 0.3709], ["C", 0.8333, 0.5, 0.3709], ["C", 0.0, 0.8333, 0.3709], ["C", 0.0, 0.3333, 0.3709], ["H", 0.1667, 0.6667, 0.3471], ["H", 0.3333, 0.0, 0.3471], ["H", 0.1667, 0.1667, 0.3471], ["H", 0.3333, 0.5, 0.3471], ["H", 0.5, 0.8333, 0.3471], ["H", 0.5, 0.3333, 0.3471], ["H", 0.6667, 0.6667, 0.3471], ["H", 0.8333, 0.0, 0.3471], ["H", 0.6667, 0.1667, 0.3471], ["H", 0.8333, 0.5, 0.3471], ["H", 0.0, 0.8333, 0.3471], ["H", 0.0, 0.3333, 0.3471], ["Si", 0.9996, 0.4994, 0.9999], ["Si", 0.1692, 0.8326, 0.0002], ["Si", 0.9997, 0.9973, 0.0009], ["Si", 0.165, 0.3298, 0.0001], ["Si", 0.3349, 0.668, 0.0002], ["Si", 0.3348, 0.1666, 0.0005], ["Si", 0.4987, 0.4995, 0.9996], ["Si", 0.6676, 0.8323, 0.0003], ["Si", 0.5071, 0.0068, 0.9994], ["Si", 0.6663, 0.3378, 0.9988], ["Si", 0.8335, 0.6645, 0.0003], ["Si", 0.8348, 0.1658, 0.0006], ["C", 0.1666, 0.666, 0.0139], ["C", 0.3356, 0.9997, 0.0137], ["C", 0.1663, 0.1644, 0.0141], ["C", 0.3322, 0.4986, 0.0135], ["C", 0.5024, 0.836, 0.0136], ["C", 0.4999, 0.3339, 0.0138], ["C", 0.6667, 0.665, 0.0139], ["C", 0.8343, 0.9991, 0.0143], ["C", 0.671, 0.1726, 0.0136], ["C", 0.8335, 0.4998, 0.0139], ["C", 0.001, 0.8316, 0.0138], ["C", 0.0007, 0.3335, 0.0139], ["Si", 0.1666, 0.6666, 0.0559], ["Si", 0.3338, 0.9997, 0.0558], ["Si", 0.1666, 0.1663, 0.0561], ["Si", 0.3331, 0.4997, 0.0557], ["Si", 0.5004, 0.834, 0.0557], ["Si", 0.5002, 0.3336, 0.0558], ["Si", 0.6665, 0.6661, 0.0558], ["Si", 0.8334, 0.9998, 0.0562], ["Si", 0.6674, 0.1681, 0.0557], ["Si", 0.8331, 0.4997, 0.0558], ["Si", 0.0002, 0.8329, 0.056], ["Si", 0.0001, 0.3336, 0.0559], ["C", 0.1667, 0.5, 0.0698], ["C", 0.3333, 0.8333, 0.0698], ["C", 0.1667, 1.0, 0.0698], ["C", 0.3333, 0.3333, 0.0698], ["C", 0.5, 0.6667, 0.0698], ["C", 0.5, 0.1667, 0.0698], ["C", 0.6667, 0.5, 0.0698], ["C", 0.8333, 0.8333, 0.0698], ["C", 0.6667, 1.0, 0.0698], ["C", 0.8333, 0.3333, 0.0698], ["C", 0.0, 0.6667, 0.0698], ["C", 0.0, 0.1667, 0.0698], ["Si", 0.1667, 0.5, 0.1118], ["Si", 0.3333, 0.8333, 0.1118], ["Si", 0.1667, 1.0, 0.1118], ["Si", 0.3333, 0.3333, 0.1118], ["Si", 0.5, 0.6667, 0.1118], ["Si", 0.5, 0.1667, 0.1118], ["Si", 0.6667, 0.5, 0.1118], ["Si", 0.8333, 0.8333, 0.1118], ["Si", 0.6667, 1.0, 0.1118], ["Si", 0.8333, 0.3333, 0.1118], ["Si", 0.0, 0.6667, 0.1118], ["Si", 0.0, 0.1667, 0.1118], ["C", 0.1667, 0.6667, 0.1258], ["C", 0.3333, 0.0, 0.1258], ["C", 0.1667, 0.1667, 0.1258], ["C", 0.3333, 0.5, 0.1258], ["C", 0.5, 0.8333, 0.1258], ["C", 0.5, 0.3333, 0.1258], ["C", 0.6667, 0.6667, 0.1258], ["C", 0.8333, 0.0, 0.1258], ["C", 0.6667, 0.1667, 0.1258], ["C", 0.8333, 0.5, 0.1258], ["C", 0.0, 0.8333, 0.1258], ["C", 0.0, 0.3333, 0.1258], ["Si", 0.1667, 0.6667, 0.1678], ["Si", 0.3333, 0.0, 0.1678], ["Si", 0.1667, 0.1667, 0.1678], ["Si", 0.3333, 0.5, 0.1678], ["Si", 0.5, 0.8333, 0.1678], ["Si", 0.5, 0.3333, 0.1678], ["Si", 0.6667, 0.6667, 0.1678], ["Si", 0.8333, 0.0, 0.1678], ["Si", 0.6667, 0.1667, 0.1678], ["Si", 0.8333, 0.5, 0.1678], ["Si", 0.0, 0.8333, 0.1678], ["Si", 0.0, 0.3333, 0.1678], ["C", 1.0, 0.5, 0.1816], ["C", 0.1667, 0.8333, 0.1816], ["C", 0.0, 0.0, 0.1816], ["C", 0.1667, 0.3333, 0.1816], ["C", 0.3333, 0.6667, 0.1816], ["C", 0.3333, 0.1667, 0.1816], ["C", 0.5, 0.5, 0.1816], ["C", 0.6667, 0.8333, 0.1816], ["C", 0.5, 1.0, 0.1816], ["C", 0.6667, 0.3333, 0.1816], ["C", 0.8333, 0.6667, 0.1816], ["C", 0.8333, 0.1667, 0.1816], ["Si", 1.0, 0.5, 0.2237], ["Si", 0.1667, 0.8333, 0.2237], ["Si", 0.0, 0.0, 0.2237], ["Si", 0.1667, 0.3333, 0.2237], ["Si", 0.3333, 0.6667, 0.2237], ["Si", 0.3333, 0.1667, 0.2237], ["Si", 0.5, 0.5, 0.2237], ["Si", 0.6667, 0.8333, 0.2237], ["Si", 0.5, 1.0, 0.2237], ["Si", 0.6667, 0.3333, 0.2237], ["Si", 0.8333, 0.6667, 0.2237], ["Si", 0.8333, 0.1667, 0.2237], ["C", 0.1667, 0.6667, 0.2377], ["C", 0.3333, 0.0, 0.2377], ["C", 0.1667, 0.1667, 0.2377], ["C", 0.3333, 0.5, 0.2377], ["C", 0.5, 0.8333, 0.2377], ["C", 0.5, 0.3333, 0.2377], ["C", 0.6667, 0.6667, 0.2377], ["C", 0.8333, 0.0, 0.2377], ["C", 0.6667, 0.1667, 0.2377], ["C", 0.8333, 0.5, 0.2377], ["C", 0.0, 0.8333, 0.2377], ["C", 0.0, 0.3333, 0.2377], ["H", 0.1667, 0.6667, 0.2614], ["H", 0.3333, 0.0, 0.2614], ["H", 0.1667, 0.1667, 0.2614], ["H", 0.3333, 0.5, 0.2614], ["H", 0.5, 0.8333, 0.2614], ["H", 0.5, 0.3333, 0.2614], ["H", 0.6667, 0.6667, 0.2614], ["H", 0.8333, 0.0, 0.2614], ["H", 0.6667, 0.1667, 0.2614], ["H", 0.8333, 0.5, 0.2614], ["H", 0.0, 0.8333, 0.2614], ["H", 0.0, 0.3333, 0.2614], ["La", 0.3944, 0.4093, 0.8543], ["O", 0.0162, 0.7397, 0.8577], ["O", 0.5383, 0.6079, 0.7077], ["La", 0.4712, 0.1306, 0.8661], ["O", 0.887, 0.6842, 0.7005], ["La", 0.2657, 0.5034, 0.9261], ["Hf", 0.0097, 0.6429, 0.9316], ["O", 0.4324, 0.6339, 0.8474], ["O", 0.6631, 0.3543, 0.9622], ["O", 0.5907, 0.0285, 0.8867], ["O", 0.1936, 0.7814, 0.7279], ["O", 0.3107, 0.1491, 0.6449], ["O", 0.896, 0.0047, 0.8405], ["La", 0.6485, 0.4638, 0.6824], ["O", 0.4882, 0.7243, 0.9077], ["O", 0.0163, 0.203, 0.6955], ["La", 0.6725, 0.4813, 0.7909], ["O", 0.5023, 0.8389, 0.6981], ["Hf", 0.1949, 0.013, 0.9363], ["O", 0.7735, 0.7219, 0.7712], ["Hf", 0.5768, 0.4431, 0.9282], ["O", 0.8436, 0.3483, 0.7012], ["O", 0.1564, 0.1683, 0.7514], ["O", 0.3361, 0.6172, 0.7591], ["O", 0.9941, 0.5021, 0.9635], ["Hf", 0.6957, 0.2616, 0.7349], ["O", 0.6115, 0.399, 0.8487], ["O", 0.1429, 0.136, 0.9118], ["O", 0.716, 0.2845, 0.7803], ["O", 0.0085, 0.6021, 0.7735], ["La", 0.6991, 0.0608, 0.6791], ["La", 0.933, 0.3406, 0.8008], ["O", 0.591, 0.8004, 0.7993], ["O", 0.8497, 0.5014, 0.9041], ["O", 0.8849, 0.5116, 0.8271], ["O", 0.86, 0.201, 0.6441], ["O", 0.8428, 0.1597, 0.9642], ["O", 0.5009, 0.9985, 0.6456], ["Hf", 0.8028, 0.8016, 0.9351], ["Hf", 0.1509, 0.5872, 0.7416], ["O", 0.8378, 0.6648, 0.9632], ["Hf", 0.8027, 0.8581, 0.8063], ["O", 0.3515, 0.3018, 0.6958], ["Hf", 0.9934, 0.1592, 0.9344], ["La", 0.4106, 0.8655, 0.927], ["O", 0.3304, 0.1607, 0.9643], ["O", 0.1778, 0.6619, 0.9125], ["O", 0.2528, 0.7271, 0.8134], ["La", 0.619, 0.8151, 0.7427], ["O", 0.1576, 0.3286, 0.6459], ["Hf", 0.8044, 0.5704, 0.864], ["Hf", 0.1784, 0.174, 0.6737], ["O", 0.3256, 0.6647, 0.6448], ["La", 0.3731, 0.4052, 0.7393], ["O", 0.8565, 0.9298, 0.7248], ["Hf", 0.0175, 0.3831, 0.6748], ["Hf", 0.0619, 0.7131, 0.8145], ["La", 0.9983, 0.8267, 0.7417], ["O", 0.5404, 0.1363, 0.707], ["Hf", 0.9778, 0.8131, 0.6664], ["O", 0.6799, 0.8291, 0.9643], ["O", 0.6091, 0.3981, 0.7393], ["O", 0.0371, 0.8828, 0.8015], ["O", 0.1252, 0.9781, 0.6945], ["O", 0.9981, 0.9899, 0.9635], ["O", 0.8441, 0.9727, 0.9098], ["O", 0.8127, 0.6585, 0.6431], ["O", 0.3347, 0.6706, 0.9645], ["O", 0.738, 0.0911, 0.7359], ["La", 0.7476, 0.2463, 0.9254], ["O", 0.1683, 0.8334, 0.9629], ["O", 0.0036, 0.5063, 0.644], ["O", 0.2632, 0.1493, 0.8453], ["O", 0.7025, 0.637, 0.9048], ["O", 0.6619, 0.332, 0.6454], ["O", 0.1494, 0.8225, 0.6456], ["O", 0.4398, 0.4545, 0.7947], ["O", 0.1516, 0.3125, 0.9637], ["La", 0.0473, 0.9676, 0.8705], ["O", 0.994, 0.3101, 0.9112], ["O", 0.183, 0.4082, 0.8158], ["O", 0.2961, 0.9923, 0.9017], ["O", 0.6526, 0.8299, 0.6465], ["O", 0.4964, 0.4983, 0.9631], ["O", 0.7517, 0.7012, 0.839], ["O", 0.5026, 0.5203, 0.6459], ["O", 0.0214, 0.3562, 0.7543], ["Hf", 0.4822, 0.6782, 0.6706], ["O", 0.0007, 0.8278, 0.9182], ["La", 0.1439, 0.1605, 0.802], ["La", 0.3354, 0.9389, 0.687], ["La", 0.6306, 0.8362, 0.8707], ["O", 0.4074, 0.4126, 0.905], ["O", 0.526, 0.0285, 0.9638], ["O", 0.9021, 0.0614, 0.7831], ["Hf", 0.3626, 0.6189, 0.806], ["Hf", 0.9537, 0.1388, 0.7388], ["O", 0.1758, 0.5182, 0.7019], ["O", 0.5616, 0.2727, 0.906], ["O", 0.9946, 0.9962, 0.6454]]}, "structure_after_r2scan": {"lattice_angstrom": [[9.228, 5.328, 0.0], [-9.228, 5.328, 0.0], [0.0, 0.0, 45.032]], "sites_fractional": [["Si", 0.9993, 0.5021, 0.6078], ["Si", 0.1645, 0.8316, 0.6082], ["Si", 0.9975, 0.0007, 0.6082], ["Si", 0.1659, 0.3341, 0.6084], ["Si", 0.3304, 0.6668, 0.6083], ["Si", 0.3308, 0.1639, 0.6084], ["Si", 0.4989, 0.5008, 0.609], ["Si", 0.6632, 0.8321, 0.6089], ["Si", 0.5013, 0.0005, 0.6092], ["Si", 0.6648, 0.3322, 0.6094], ["Si", 0.8274, 0.663, 0.6069], ["Si", 0.8379, 0.1751, 0.6079], ["C", 0.1658, 0.6679, 0.5943], ["C", 0.3328, 0.9984, 0.5951], ["C", 0.1646, 0.1665, 0.5947], ["C", 0.3323, 0.5002, 0.595], ["C", 0.4986, 0.833, 0.5948], ["C", 0.4977, 0.333, 0.5954], ["C", 0.6639, 0.6671, 0.5942], ["C", 0.8309, 0.0011, 0.5957], ["C", 0.6669, 0.1673, 0.5949], ["C", 0.8313, 0.4989, 0.5943], ["C", 0.9976, 0.833, 0.5948], ["C", 0.0028, 0.3374, 0.5937], ["Si", 0.1667, 0.667, 0.5525], ["Si", 0.3334, 0.9994, 0.5529], ["Si", 0.1662, 0.1667, 0.5527], ["Si", 0.3331, 0.4998, 0.5529], ["Si", 0.4998, 0.8333, 0.5529], ["Si", 0.4996, 0.3334, 0.5531], ["Si", 0.6657, 0.6666, 0.5525], ["Si", 0.8324, 0.9999, 0.553], ["Si", 0.6666, 0.1667, 0.553], ["Si", 0.8328, 0.4993, 0.5526], ["Si", 0.9998, 0.8333, 0.5526], ["Si", 0.0007, 0.3342, 0.5523], ["C", 0.1667, 0.5, 0.5388], ["C", 0.3333, 0.8333, 0.5388], ["C", 0.1667, 1.0, 0.5388], ["C", 0.3333, 0.3333, 0.5388], ["C", 0.5, 0.6667, 0.5388], ["C", 0.5, 0.1667, 0.5388], ["C", 0.6667, 0.5, 0.5388], ["C", 0.8333, 0.8333, 0.5388], ["C", 0.6667, 1.0, 0.5388], ["C", 0.8333, 0.3333, 0.5388], ["C", 0.0, 0.6667, 0.5388], ["C", 0.0, 0.1667, 0.5388], ["Si", 0.1667, 0.5, 0.4967], ["Si", 0.3333, 0.8333, 0.4967], ["Si", 0.1667, 1.0, 0.4967], ["Si", 0.3333, 0.3333, 0.4967], ["Si", 0.5, 0.6667, 0.4967], ["Si", 0.5, 0.1667, 0.4967], ["Si", 0.6667, 0.5, 0.4967], ["Si", 0.8333, 0.8333, 0.4967], ["Si", 0.6667, 1.0, 0.4967], ["Si", 0.8333, 0.3333, 0.4967], ["Si", 0.0, 0.6667, 0.4967], ["Si", 0.0, 0.1667, 0.4967], ["C", 0.1667, 0.6667, 0.4827], ["C", 0.3333, 0.0, 0.4827], ["C", 0.1667, 0.1667, 0.4827], ["C", 0.3333, 0.5, 0.4827], ["C", 0.5, 0.8333, 0.4827], ["C", 0.5, 0.3333, 0.4827], ["C", 0.6667, 0.6667, 0.4827], ["C", 0.8333, 0.0, 0.4827], ["C", 0.6667, 0.1667, 0.4827], ["C", 0.8333, 0.5, 0.4827], ["C", 0.0, 0.8333, 0.4827], ["C", 0.0, 0.3333, 0.4827], ["Si", 0.1667, 0.6667, 0.4408], ["Si", 0.3333, 0.0, 0.4408], ["Si", 0.1667, 0.1667, 0.4408], ["Si", 0.3333, 0.5, 0.4408], ["Si", 0.5, 0.8333, 0.4408], ["Si", 0.5, 0.3333, 0.4408], ["Si", 0.6667, 0.6667, 0.4408], ["Si", 0.8333, 0.0, 0.4408], ["Si", 0.6667, 0.1667, 0.4408], ["Si", 0.8333, 0.5, 0.4408], ["Si", 0.0, 0.8333, 0.4408], ["Si", 0.0, 0.3333, 0.4408], ["C", 1.0, 0.5, 0.427], ["C", 0.1667, 0.8333, 0.427], ["C", 0.0, 0.0, 0.427], ["C", 0.1667, 0.3333, 0.427], ["C", 0.3333, 0.6667, 0.427], ["C", 0.3333, 0.1667, 0.427], ["C", 0.5, 0.5, 0.427], ["C", 0.6667, 0.8333, 0.427], ["C", 0.5, 1.0, 0.427], ["C", 0.6667, 0.3333, 0.427], ["C", 0.8333, 0.6667, 0.427], ["C", 0.8333, 0.1667, 0.427], ["Si", 1.0, 0.5, 0.3849], ["Si", 0.1667, 0.8333, 0.3849], ["Si", 0.0, 0.0, 0.3849], ["Si", 0.1667, 0.3333, 0.3849], ["Si", 0.3333, 0.6667, 0.3849], ["Si", 0.3333, 0.1667, 0.3849], ["Si", 0.5, 0.5, 0.3849], ["Si", 0.6667, 0.8333, 0.3849], ["Si", 0.5, 1.0, 0.3849], ["Si", 0.6667, 0.3333, 0.3849], ["Si", 0.8333, 0.6667, 0.3849], ["Si", 0.8333, 0.1667, 0.3849], ["C", 0.1667, 0.6667, 0.3709], ["C", 0.3333, 0.0, 0.3709], ["C", 0.1667, 0.1667, 0.3709], ["C", 0.3333, 0.5, 0.3709], ["C", 0.5, 0.8333, 0.3709], ["C", 0.5, 0.3333, 0.3709], ["C", 0.6667, 0.6667, 0.3709], ["C", 0.8333, 0.0, 0.3709], ["C", 0.6667, 0.1667, 0.3709], ["C", 0.8333, 0.5, 0.3709], ["C", 0.0, 0.8333, 0.3709], ["C", 0.0, 0.3333, 0.3709], ["H", 0.1667, 0.6667, 0.3471], ["H", 0.3333, 0.0, 0.3471], ["H", 0.1667, 0.1667, 0.3471], ["H", 0.3333, 0.5, 0.3471], ["H", 0.5, 0.8333, 0.3471], ["H", 0.5, 0.3333, 0.3471], ["H", 0.6667, 0.6667, 0.3471], ["H", 0.8333, 0.0, 0.3471], ["H", 0.6667, 0.1667, 0.3471], ["H", 0.8333, 0.5, 0.3471], ["H", 0.0, 0.8333, 0.3471], ["H", 0.0, 0.3333, 0.3471], ["Si", 0.9995, 0.4981, 0.0001], ["Si", 0.1697, 0.832, 0.0004], ["Si", 0.9999, 0.9966, 0.0011], ["Si", 0.1646, 0.3286, 0.0001], ["Si", 0.3348, 0.6671, 0.0002], ["Si", 0.3352, 0.1664, 0.0005], ["Si", 0.4984, 0.4989, 0.9998], ["Si", 0.6677, 0.8316, 0.0002], ["Si", 0.5069, 0.006, 0.9995], ["Si", 0.6665, 0.3371, 0.999], ["Si", 0.834, 0.6637, 0.0006], ["Si", 0.8346, 0.1645, 0.0006], ["C", 0.1668, 0.6653, 0.0139], ["C", 0.3358, 0.9995, 0.0137], ["C", 0.1666, 0.164, 0.0141], ["C", 0.3318, 0.4978, 0.0135], ["C", 0.5024, 0.8351, 0.0135], ["C", 0.5, 0.3334, 0.0138], ["C", 0.6669, 0.6645, 0.0138], ["C", 0.8342, 0.9983, 0.0143], ["C", 0.671, 0.1716, 0.0136], ["C", 0.8338, 0.499, 0.014], ["C", 0.0014, 0.8313, 0.0139], ["C", 0.0005, 0.3324, 0.0139], ["Si", 0.1665, 0.6664, 0.0558], ["Si", 0.3338, 0.9996, 0.0557], ["Si", 0.1665, 0.1662, 0.056], ["Si", 0.3328, 0.4993, 0.0556], ["Si", 0.5005, 0.8338, 0.0556], ["Si", 0.5001, 0.3333, 0.0558], ["Si", 0.6665, 0.6659, 0.0558], ["Si", 0.8334, 0.9996, 0.0561], ["Si", 0.6676, 0.168, 0.0556], ["Si", 0.8331, 0.4995, 0.0559], ["Si", 0.0002, 0.8328, 0.056], ["Si", 0.0, 0.3333, 0.0558], ["C", 0.1667, 0.5, 0.0698], ["C", 0.3333, 0.8333, 0.0698], ["C", 0.1667, 1.0, 0.0698], ["C", 0.3333, 0.3333, 0.0698], ["C", 0.5, 0.6667, 0.0698], ["C", 0.5, 0.1667, 0.0698], ["C", 0.6667, 0.5, 0.0698], ["C", 0.8333, 0.8333, 0.0698], ["C", 0.6667, 1.0, 0.0698], ["C", 0.8333, 0.3333, 0.0698], ["C", 0.0, 0.6667, 0.0698], ["C", 0.0, 0.1667, 0.0698], ["Si", 0.1667, 0.5, 0.1118], ["Si", 0.3333, 0.8333, 0.1118], ["Si", 0.1667, 1.0, 0.1118], ["Si", 0.3333, 0.3333, 0.1118], ["Si", 0.5, 0.6667, 0.1118], ["Si", 0.5, 0.1667, 0.1118], ["Si", 0.6667, 0.5, 0.1118], ["Si", 0.8333, 0.8333, 0.1118], ["Si", 0.6667, 1.0, 0.1118], ["Si", 0.8333, 0.3333, 0.1118], ["Si", 0.0, 0.6667, 0.1118], ["Si", 0.0, 0.1667, 0.1118], ["C", 0.1667, 0.6667, 0.1258], ["C", 0.3333, 0.0, 0.1258], ["C", 0.1667, 0.1667, 0.1258], ["C", 0.3333, 0.5, 0.1258], ["C", 0.5, 0.8333, 0.1258], ["C", 0.5, 0.3333, 0.1258], ["C", 0.6667, 0.6667, 0.1258], ["C", 0.8333, 0.0, 0.1258], ["C", 0.6667, 0.1667, 0.1258], ["C", 0.8333, 0.5, 0.1258], ["C", 0.0, 0.8333, 0.1258], ["C", 0.0, 0.3333, 0.1258], ["Si", 0.1667, 0.6667, 0.1678], ["Si", 0.3333, 0.0, 0.1678], ["Si", 0.1667, 0.1667, 0.1678], ["Si", 0.3333, 0.5, 0.1678], ["Si", 0.5, 0.8333, 0.1678], ["Si", 0.5, 0.3333, 0.1678], ["Si", 0.6667, 0.6667, 0.1678], ["Si", 0.8333, 0.0, 0.1678], ["Si", 0.6667, 0.1667, 0.1678], ["Si", 0.8333, 0.5, 0.1678], ["Si", 0.0, 0.8333, 0.1678], ["Si", 0.0, 0.3333, 0.1678], ["C", 1.0, 0.5, 0.1816], ["C", 0.1667, 0.8333, 0.1816], ["C", 0.0, 0.0, 0.1816], ["C", 0.1667, 0.3333, 0.1816], ["C", 0.3333, 0.6667, 0.1816], ["C", 0.3333, 0.1667, 0.1816], ["C", 0.5, 0.5, 0.1816], ["C", 0.6667, 0.8333, 0.1816], ["C", 0.5, 1.0, 0.1816], ["C", 0.6667, 0.3333, 0.1816], ["C", 0.8333, 0.6667, 0.1816], ["C", 0.8333, 0.1667, 0.1816], ["Si", 1.0, 0.5, 0.2237], ["Si", 0.1667, 0.8333, 0.2237], ["Si", 0.0, 0.0, 0.2237], ["Si", 0.1667, 0.3333, 0.2237], ["Si", 0.3333, 0.6667, 0.2237], ["Si", 0.3333, 0.1667, 0.2237], ["Si", 0.5, 0.5, 0.2237], ["Si", 0.6667, 0.8333, 0.2237], ["Si", 0.5, 1.0, 0.2237], ["Si", 0.6667, 0.3333, 0.2237], ["Si", 0.8333, 0.6667, 0.2237], ["Si", 0.8333, 0.1667, 0.2237], ["C", 0.1667, 0.6667, 0.2377], ["C", 0.3333, 0.0, 0.2377], ["C", 0.1667, 0.1667, 0.2377], ["C", 0.3333, 0.5, 0.2377], ["C", 0.5, 0.8333, 0.2377], ["C", 0.5, 0.3333, 0.2377], ["C", 0.6667, 0.6667, 0.2377], ["C", 0.8333, 0.0, 0.2377], ["C", 0.6667, 0.1667, 0.2377], ["C", 0.8333, 0.5, 0.2377], ["C", 0.0, 0.8333, 0.2377], ["C", 0.0, 0.3333, 0.2377], ["H", 0.1667, 0.6667, 0.2614], ["H", 0.3333, 0.0, 0.2614], ["H", 0.1667, 0.1667, 0.2614], ["H", 0.3333, 0.5, 0.2614], ["H", 0.5, 0.8333, 0.2614], ["H", 0.5, 0.3333, 0.2614], ["H", 0.6667, 0.6667, 0.2614], ["H", 0.8333, 0.0, 0.2614], ["H", 0.6667, 0.1667, 0.2614], ["H", 0.8333, 0.5, 0.2614], ["H", 0.0, 0.8333, 0.2614], ["H", 0.0, 0.3333, 0.2614], ["La", 0.405, 0.4055, 0.855], ["O", 0.0357, 0.7384, 0.8575], ["O", 0.5487, 0.6061, 0.7076], ["La", 0.4765, 0.1289, 0.8668], ["O", 0.899, 0.6834, 0.7008], ["La", 0.2639, 0.4988, 0.9267], ["Hf", 0.0126, 0.642, 0.9323], ["O", 0.4473, 0.6281, 0.8466], ["O", 0.6639, 0.3538, 0.9624], ["O", 0.5965, 0.0274, 0.888], ["O", 0.2018, 0.7764, 0.7277], ["O", 0.3138, 0.1496, 0.6443], ["O", 0.9381, 0.0299, 0.8359], ["La", 0.662, 0.4672, 0.6825], ["O", 0.4852, 0.7186, 0.9072], ["O", 0.0189, 0.1995, 0.6943], ["La", 0.6847, 0.475, 0.7903], ["O", 0.5082, 0.8334, 0.6982], ["Hf", 0.1964, 0.0126, 0.9366], ["O", 0.7894, 0.7202, 0.7724], ["Hf", 0.5759, 0.4424, 0.9289], ["O", 0.8484, 0.3468, 0.7011], ["O", 0.1634, 0.1585, 0.7503], ["O", 0.3491, 0.6151, 0.7584], ["O", 0.9943, 0.4988, 0.9635], ["Hf", 0.7021, 0.2535, 0.7343], ["O", 0.6271, 0.4098, 0.8474], ["O", 0.1438, 0.1337, 0.9117], ["O", 0.7292, 0.2801, 0.7798], ["O", 0.0244, 0.594, 0.7741], ["La", 0.7067, 0.0521, 0.6787], ["La", 0.949, 0.3451, 0.8009], ["O", 0.6057, 0.7997, 0.7996], ["O", 0.8573, 0.5027, 0.9037], ["O", 0.8957, 0.5144, 0.8265], ["O", 0.8616, 0.2007, 0.6439], ["O", 0.8423, 0.1567, 0.9641], ["O", 0.507, 0.9988, 0.6454], ["Hf", 0.8062, 0.8001, 0.9358], ["Hf", 0.1629, 0.5832, 0.7411], ["O", 0.8401, 0.6637, 0.9636], ["Hf", 0.816, 0.8586, 0.8063], ["O", 0.3577, 0.3046, 0.6951], ["Hf", 0.9926, 0.155, 0.9343], ["La", 0.4116, 0.8631, 0.9276], ["O", 0.3315, 0.1619, 0.9642], ["O", 0.1799, 0.6601, 0.9131], ["O", 0.2693, 0.7231, 0.8133], ["La", 0.634, 0.813, 0.7423], ["O", 0.1606, 0.3278, 0.6455], ["Hf", 0.8204, 0.5753, 0.8641], ["Hf", 0.1855, 0.1749, 0.6732], ["O", 0.3299, 0.6658, 0.6448], ["La", 0.3819, 0.4009, 0.7393], ["O", 0.8665, 0.9249, 0.7217], ["Hf", 0.0214, 0.3813, 0.6741], ["Hf", 0.0806, 0.7121, 0.8145], ["La", 0.0148, 0.8308, 0.7421], ["O", 0.5457, 0.1265, 0.7072], ["Hf", 0.9827, 0.8167, 0.6672], ["O", 0.6806, 0.8283, 0.9641], ["O", 0.6167, 0.3914, 0.7391], ["O", 0.0584, 0.8796, 0.8003], ["O", 0.1373, 0.9798, 0.6942], ["O", 0.9986, 0.9879, 0.9635], ["O", 0.8457, 0.968, 0.9091], ["O", 0.8195, 0.6619, 0.6434], ["O", 0.3352, 0.6692, 0.9644], ["O", 0.7484, 0.086, 0.7347], ["La", 0.748, 0.2458, 0.9263], ["O", 0.1698, 0.8328, 0.963], ["O", 0.0061, 0.5048, 0.6439], ["O", 0.2744, 0.1437, 0.8444], ["O", 0.703, 0.6349, 0.9059], ["O", 0.6636, 0.3332, 0.6451], ["O", 0.1501, 0.8225, 0.6453], ["O", 0.4556, 0.4563, 0.7935], ["O", 0.1503, 0.3094, 0.9636], ["La", 0.0534, 0.9626, 0.8703], ["O", 0.9916, 0.3051, 0.9113], ["O", 0.1975, 0.4065, 0.815], ["O", 0.2999, 0.9916, 0.9023], ["O", 0.6524, 0.8253, 0.6464], ["O", 0.4951, 0.4979, 0.9633], ["O", 0.7829, 0.7295, 0.844], ["O", 0.5056, 0.5179, 0.6457], ["O", 0.0356, 0.3503, 0.7538], ["Hf", 0.4828, 0.6709, 0.6707], ["O", 0.0033, 0.8253, 0.9181], ["La", 0.1503, 0.1548, 0.802], ["La", 0.3409, 0.9318, 0.6863], ["La", 0.6338, 0.831, 0.872], ["O", 0.4067, 0.41, 0.9054], ["O", 0.5253, 0.0278, 0.9638], ["O", 0.9045, 0.0416, 0.7797], ["Hf", 0.3776, 0.6139, 0.8054], ["Hf", 0.965, 0.1348, 0.7376], ["O", 0.1842, 0.5148, 0.7011], ["O", 0.5669, 0.2772, 0.9055], ["O", 0.9973, 0.9968, 0.6454]]}, "definitions": "The barrier for holes is the channel's valence edge less the insulator's, and that for electrons is the insulator's conduction edge less the channel's. By our own rule, the glass's valence edge passes over one filled level for every 20 anions, which in oxides usually puts it 0.2 to 0.7 eV under the highest, and with nitrogen can put it further. Its conduction edge passes over up to as many empty levels that are spread over fewer than ten atoms.", "run_times": ["r²SCAN and HSE06 on the channel's crystal (8 atoms): 8 s on 16 vCPUs (Intel Xeon).", "melt, quench and vibrations of the glass with PET-MAD, 6 runs (99 atoms): 818 to 2,254 s each on 4 vCPUs (AMD EPYC, Intel Xeon).", "r²SCAN relaxation of the glass in the DFT code, 6 runs (99 atoms): 129 to 934 s each on 16 vCPUs (AMD EPYC, Intel Xeon).", "levels of the glass in the DFT code, once with HSE06 and twice with dielectric-dependent PBE0, 6 runs (99 atoms): 466 to 1,230 s each on 16 vCPUs (AMD EPYC, Intel Xeon).", "melt and quench of the insulator on the channel with PET-MAD, 10 runs (268 atoms): 567 to 1,858 s each on 16 vCPUs (AMD EPYC, Intel Xeon).", "r²SCAN relaxation of the stack in the DFT code, 10 runs (364 atoms): 276 to 1,226 s each on 16 vCPUs (AMD EPYC, Intel Xeon)."]}